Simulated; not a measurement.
{"formula": "SrAg3Bi2", "space_group": "C2/m", "property": "Bader charges", "method": {"name": "r²SCAN+rVV10, with Bader's analysis of the density", "program": "our DFT code", "known_error": "In our tests on over 100 crystals, our DFT code's and VASP's mean charges of an element differed by 0.01 e in the median, and by about 0.3 e at most, in perchlorates, where our DFT code's match a calculation with all the electrons."}, "notes": ["Sites are numbered by element in the order of the structure's list, and are given only where an element's atoms differ by 0.05 e or more.", "A Bader charge is not an oxidation state: in a salt it's usually smaller, and in an alloy it also counts how the atoms share the space.", "Our own script averages the atoms' charges, and gives any maximum of the density on a bond between two like atoms of a non-metal or metalloid to those atoms.", "Electrons between the atoms, as in an electride, count as an atom's unless the density has a maximum there.", "The values leave out spin–orbit coupling."], "values": {"mean_charges_e": {"Sr": 1.39, "Ag": -0.16, "Bi": -0.45}, "charges_of_unlike_sites_e": {"Ag1": -0.11, "Ag2": -0.2, "Ag3": -0.18, "Bi1": -0.37, "Bi2": -0.53}, "mean_basin_volumes_Å3": {"Sr": 20.3, "Ag": 21.8, "Bi": 32.6}}, "structure": {"cell": {"a": 18.18, "b": 4.748, "c": 7.486, "beta": 111.1}, "sites": [["Sr", "4i", 0.1214, 0, 0.1632], ["Ag", "4i", 0.0731, 0, 0.6616], ["Ag", "4i", 0.2971, 0, 0.0898], ["Ag", "4i", 0.3698, 0, 0.4864], ["Bi", "4i", 0.234, 0, 0.6778], ["Bi", "4i", 0.4836, 0, 0.202]], "relaxed_in": "r²SCAN+rVV10", "starting_structure": "a calculated one from the Alexandria database"}, "ground_state": {"method": "r²SCAN+rVV10", "program": "our DFT code", "energy_above_hull_meV_per_atom": 74, "magnetic_order": "none"}, "run_times": {"this_property": ["Our DFT code, r²SCAN+rVV10 single point with Bader charges (12 atoms, 360 k-points): 42 s on 16 vCPUs (Intel Xeon)."]}}